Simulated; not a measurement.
{"formula": "TiMnSi", "space_group": "P-62m", "property": "electric field gradients and quadrupole couplings", "method": {"name": "r²SCAN", "program": "dft", "known_error": "In our tests on 74 crystals, none a known magnet or with a U, 83 quadrupole couplings lay typically 10% from the measured ones, but small ones can be far off, and in four salts with nearly degenerate d orbitals Fe's Mössbauer splittings were mostly 1.6 to 3 times too large."}, "notes": ["The gradients are for atoms at rest. Vzz is the tensor's principal value of largest size. A coupling is the size of eQVzz/h, for the isotope's tabulated quadrupole moment Q (Stone, IAEA, INDC(NDS)-0833, 2021). A site's number counts its element's sites in the structure's order.", "The gradients are those of the magnetic state, whose order, uneven filling of the orbitals or slight distortion can give a site a gradient or an asymmetry that the structure's symmetry forbids. Where it makes a site's atoms differ, the largest is given. An NQR line leaves out the hyperfine field of that order, which would split it.", "The remaining notes are on the crystal's structure and ground state.", "r²SCAN can give a metal moments that are too large, or that the real one lacks, and can choose the wrong order.", "r²SCAN's large moments on Mn made several metals' volumes over 5% too large in our tests."], "caution": "Some of these results are doubtful; see the notes after them.", "values": {"sites": {"Ti": {"Vzz_1e21_V_per_m2": -0.83, "asymmetry": 0.33, "isotope": "49Ti", "quadrupole_coupling_size_MHz": 4.98, "highest_NQR_line_MHz": 1.05}, "Mn": {"Vzz_1e21_V_per_m2": 1.8, "asymmetry": 0.25, "Vzz_axis": "along c", "isotope": "55Mn", "quadrupole_coupling_size_MHz": 14.3, "highest_NQR_line_MHz": 4.25}, "Si1": {"Vzz_1e21_V_per_m2": -1.42, "asymmetry": 0.0}, "Si2": {"Vzz_1e21_V_per_m2": 0.17, "asymmetry": 0.0}}}, "structure": {"cell": {"a": 6.452, "c": 3.564}, "sites": [["Ti", "3f", 0.4139, 0, 0], ["Mn", "3g", 0.7502, 0, 0.5], ["Si", "1a", 0, 0, 0], ["Si", "2d", "1/3", "2/3", 0.5]], "relaxed_in": "r²SCAN", "starting_structure": "a calculated one from the Alexandria database"}, "ground_state": {"method": "r²SCAN", "program": "dft", "energy_above_hull_meV_per_atom": 0, "magnetic_order": "ferrimagnetic"}, "notes_on_the_results": {"notes": ["By Löwdin's projections, Mn's d orbitals hold 5.75 electrons, and dxy + dx²−y² − (dxz + dyz)/2 − dz² is +0.01, with z along the axis of Vzz. These counts move charge from anions to cations, so they compare only between sites with like neighbours, and to about 0.03 electron. A positive imbalance makes Vzz more positive, but uneven p orbitals, which aren't counted, often outweigh it.", "At Ti, Si1 and Si2, a coarser mesh of k-points may change the gradient by up to a quarter, or by 0.04 × 10²¹ V/m² where it is small."]}, "run_times": {"this_property": ["r²SCAN single point with electric field gradients, 2 runs (9 atoms, spin-polarised): 49 s (1,800 k-points) and 77 s (3,887 k-points) on 16 vCPUs (AMD EPYC).", "r²SCAN single point (9 atoms, 896 k-points, spin-polarised): 1.8 min on 4 vCPUs (AMD EPYC).", "Together these used 41 vCPU-minutes."]}}